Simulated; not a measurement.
{"formula": "SrLa2F8", "space_group": "Cm", "property": "elastic stiffness", "method": {"name": "r²SCAN, from the stresses under strains of about 1% with the atoms relaxed, at 0 K", "program": "dft", "known_error": "In our tests of r²SCAN on semiconductors and insulators without moments, the bulk modulus was typically 6% from the measured one (167 crystals), and the shear modulus 4%, mostly too high (57)."}, "notes": ["The constants are the independent ones, in Voigt's notation, with x along a and y in the plane of a and b.", "The remaining notes are on the crystal's structure and ground state.", "The gap of a halide in r²SCAN is typically 25 to 35% too narrow, by our tests."], "caution": "Some of these results are doubtful; see the notes after them.", "values": {"bulk_modulus_GPa": null, "shear_modulus_GPa": null, "young_modulus_GPa": null, "poisson_ratio": null, "elastically_stable": false, "elastic_constants_GPa": {"C11": 142, "C12": 35.5, "C13": 19.1, "C22": 140, "C23": 37.2, "C33": 96.0, "C44": 18.2, "C55": 22.2, "C66": 5.3, "C15": 1.0, "C25": 4.1, "C35": -5.2, "C46": 10.5}, "density_g_per_cm3": 5.06}, "structure": {"cell": {"a": 7.289, "b": 10.835, "c": 4.458, "beta": 105.52}, "sites": [["Sr", "2a", 0, 0, 0], ["La", "4b", 0.0111, 0.3204, 0.3853], ["F", "2a", 0.3737, 0, 0.0828], ["F", "2a", 0.6507, 0, 0.6872], ["F", "4b", -0.0016, 0.2322, 0.8763], ["F", "4b", 0.1976, 0.1337, 0.4412], ["F", "4b", 0.3141, 0.3656, 0.2851]], "relaxed_in": "r²SCAN", "starting_structure": "a calculated one from the Alexandria database"}, "ground_state": {"method": "r²SCAN", "program": "dft", "energy_above_hull_meV_per_atom": 72, "magnetic_order": "none"}, "notes_on_the_results": {"notes": ["The crystal is mechanically unstable, and has no moduli: a strain in the proportions ε₄ = −0.6, ε₆ = 1 lowers its energy. That strain's stiffness is so near zero that a small error could reverse this."]}, "run_times": {"this_property": ["r²SCAN relaxation in a fixed cell for the elastic constants, 9 runs (11 atoms, 135 k-points): from 12 s (3 steps) to 22 s (4 steps) on 16 vCPUs (AMD EPYC), summing to 2.4 min."]}}